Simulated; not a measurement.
{"material": "Ca(111) on C-ended WC(0001) (tungsten carbide structure)", "family": "metal films on conducting carbides and nitrides", "design": {"metal": "Ca(111)", "substrate": "WC(0001):C"}, "interface": "Ca(111) on C-ended WC(0001) (tungsten carbide structure)", "metal_structure": "fcc", "model": "A clean film on a clean face, at 0 K. It is strained to a common cell with at least six of its atoms to a layer, and never to a smaller one or a multiple of that, even where the two lattices match, so it usually meets the face at many different sites. The work of adhesion is the work to part them, or twice the metal's surface energy if that is less. The contact angle follows from it by the Young–Dupré equation.", "method": "r²SCAN+rVV10 with PAW at 450 eV, in the DFT code. The learned potential PET-MAD searched for the face's reconstruction and the film's placing, and DFT relaxed the lowest that it found, with the ceramic's lower half held and the film's outer layers rigid. There is no dipole correction. Each material's crystal and surface energy, and an insulator's band edges, were calculated once beforehand, and aren't among this design's timed runs.", "check_against_measurements": {"summary": "The work of adhesion was compared with published wetting, mostly read at second hand (Samsonov 1980, Xiao 1996, Nicholas 1998, Frage 2002, and others). Nearly all is of liquid drops, whose works were divided by 0.78, the median ratio of the liquids' measured tensions to the calculated surface energies. Only six pairs on these crystals were scored, too few for a verdict. Changes between Ag, Cu, Co and Ni on TiN were 0.89 J/m² off, against 1.68 for predicting none. The one change of substrate was 2.7 J/m² off, against a single doubtful angle for Co on ZrN, so the least change is supported only for a change of metal. On TiN and TiC, Ag, Cu, Co and Sn came out 0.5 to 1.2 J/m² too high. Pairs that reacted in the laboratory or were disputed were left out, though some are allowed here, such as Co on TiC. The angle was not scored, and the height is unchecked. Those six are all on the rock salt structure. Two that were found later, Cu on Mo₂C and Ag on Ti₂SnC, were missed by 0.1 and 0.2 J/m². The second was calculated to wet fully, so its value is just twice silver's surface energy. The other structures are unchecked, as are films of Sb, Bi and compounds.", "properties": {"work of adhesion": {"bar": "missed, with an error in a change of 1.30 J/m² where at most 0.45 was allowed, on 4 independent changes where 8 were needed", "least_change_taken_as_resolved": "1.5 J/m²"}}}, "work_of_adhesion_J_per_m2": 1.12, "work_to_part_J_per_m2": 3.92, "work_to_part_before_sides_relax_J_per_m2": 4.51, "work_to_part_by_PET_MAD_J_per_m2": 4.43, "contact_angle_degrees": 0, "metal_surface_energy_J_per_m2": 0.56, "ceramic_surface_energy_mean_of_both_faces_J_per_m2": 5.39, "first_layer_above_highest_ceramic_atom_angstrom": 1.63, "first_layer_to_nearest_ceramic_atom": {"Ca–W": {"least_angstrom": 3.06, "mean_angstrom": 3.19}, "Ca–C": {"least_angstrom": 2.25, "mean_angstrom": 2.3}}, "area_angstrom2": 95.1, "film_principal_strains": [0.0097, 0.0097], "angle_as_laid_between_film_shortest_in_plane_bond_and_face_shortest_repeat_degrees": 5.2, "k_mesh": [3, 3, 1], "structure_relaxed_by_PET_MAD": {"cell_angstrom": [[-7.267, -7.552, 0.0], [2.907, -10.069, 0.0], [0.0, 0.0, 29.632]], "elements": ["W", "W", "W", "W", "W", "W", "W", "W", "W", "W", "W", "W", "W", "C", "C", "C", "C", "C", "C", "C", "C", "C", "C", "C", "C", "C", "W", "W", "W", "W", "W", "W", "W", "W", "W", "W", "W", "W", "W", "C", "C", "C", "C", "C", "C", "C", "C", "C", "C", "C", "C", "C", "W", "W", "W", "W", "W", "W", "W", "W", "W", "W", "W", "W", "W", "C", "C", "C", "C", "C", "C", "C", "C", "C", "C", "C", "C", "C", "Ca", "Ca", "Ca", "Ca", "Ca", "Ca", "Ca", "Ca", "Ca", "Ca", "Ca", "Ca", "Ca", "Ca", "Ca", "Ca", "Ca", "Ca", "Ca", "Ca", "Ca", "Ca", "Ca", "Ca", "Ca", "Ca", "Ca", "Ca"], "positions_angstrom": [[-2.907, -15.104, 5.5], [-4.36, -12.587, 5.5], [-5.814, -10.07, 5.5], [-1.454, -12.587, 5.5], [-2.907, -10.07, 5.5], [-4.36, -7.552, 5.5], [-0.0, -10.07, 5.5], [-1.454, -7.552, 5.5], [-2.907, -5.035, 5.5], [1.453, -7.552, 5.5], [-0.0, -5.035, 5.5], [-1.454, -2.518, 5.5], [-0.0, -0.0, 5.5], [-2.907, -13.426, 6.859], [-4.36, -10.908, 6.859], [-5.814, -8.391, 6.859], [-1.454, -10.908, 6.859], [-2.907, -8.391, 6.859], [-4.36, -5.874, 6.859], [-0.0, -8.391, 6.859], [-1.454, -5.874, 6.859], [-2.907, -3.357, 6.859], [1.453, -5.874, 6.859], [-0.0, -3.357, 6.859], [1.453, -10.908, 6.859], [-4.36, -15.943, 6.859], [-2.907, -15.104, 8.296], [-4.36, -12.586, 8.296], [-5.813, -10.069, 8.296], [-1.453, -12.586, 8.296], [-2.907, -10.069, 8.296], [-4.36, -7.552, 8.296], [0.0, -10.069, 8.296], [-1.453, -7.552, 8.296], [-2.907, -5.034, 8.296], [1.453, -7.552, 8.296], [0.0, -5.034, 8.296], [-1.453, -2.517, 8.296], [0.0, 0.0, 8.296], [-2.904, -13.425, 9.678], [-4.37, -10.907, 9.68], [-5.819, -8.393, 9.705], [-1.453, -10.914, 9.66], [-2.915, -8.394, 9.639], [-4.367, -5.871, 9.658], [0.008, -8.399, 9.636], [-1.451, -5.867, 9.628], [-2.901, -3.347, 9.671], [1.459, -5.87, 9.65], [0.003, -3.342, 9.687], [1.466, -10.909, 9.692], [-4.353, -15.951, 9.683], [-2.909, -15.079, 11.207], [-4.348, -12.582, 11.183], [-5.808, -10.065, 11.26], [-1.454, -12.595, 11.195], [-2.907, -10.084, 11.178], [-4.364, -7.542, 11.216], [0.002, -10.082, 11.197], [-1.453, -7.557, 11.148], [-2.9, -5.019, 11.16], [1.463, -7.551, 11.181], [0.011, -5.027, 11.178], [-1.446, -2.512, 11.237], [2.917, -10.064, 11.271], [-2.887, -13.4, 12.487], [-4.336, -10.946, 12.458], [-5.762, -8.356, 12.537], [-1.474, -10.891, 12.376], [-2.875, -8.375, 12.307], [-4.31, -5.823, 12.341], [-0.031, -8.373, 12.298], [-1.446, -5.917, 12.278], [-2.902, -3.372, 12.44], [1.441, -5.887, 12.338], [0.009, -3.404, 12.459], [1.428, -10.893, 12.478], [-4.371, -15.898, 12.459], [-4.371, -19.386, 14.124], [-2.712, -16.257, 14.146], [-8.434, -19.875, 14.228], [-6.156, -16.536, 14.1], [-1.793, -22.817, 14.227], [-8.202, -26.896, 14.109], [-5.882, -22.28, 14.084], [-6.146, -20.784, 17.755], [-4.467, -17.222, 17.739], [-2.814, -13.631, 17.739], [-8.43, -17.582, 17.701], [-3.842, -24.045, 17.695], [-2.204, -20.462, 17.728], [-7.796, -24.401, 17.686], [-8.004, -22.136, 20.929], [-6.343, -18.54, 20.929], [-4.682, -14.944, 20.929], [-3.021, -11.348, 20.929], [-5.72, -25.372, 20.929], [-4.059, -21.776, 20.929], [-2.398, -18.18, 20.929], [-4.266, -19.499, 24.132], [-2.606, -15.903, 24.132], [-8.211, -19.858, 24.132], [-6.55, -16.262, 24.132], [-1.983, -22.735, 24.132], [-7.588, -26.691, 24.132], [-5.928, -23.095, 24.132]]}, "structure_relaxed_by_DFT": {"cell_angstrom": [[-7.267, -7.552, 0.0], [2.907, -10.069, 0.0], [0.0, 0.0, 29.632]], "elements": ["W", "W", "W", "W", "W", "W", "W", "W", "W", "W", "W", "W", "W", "C", "C", "C", "C", "C", "C", "C", "C", "C", "C", "C", "C", "C", "W", "W", "W", "W", "W", "W", "W", "W", "W", "W", "W", "W", "W", "C", "C", "C", "C", "C", "C", "C", "C", "C", "C", "C", "C", "C", "W", "W", "W", "W", "W", "W", "W", "W", "W", "W", "W", "W", "W", "C", "C", "C", "C", "C", "C", "C", "C", "C", "C", "C", "C", "C", "Ca", "Ca", "Ca", "Ca", "Ca", "Ca", "Ca", "Ca", "Ca", "Ca", "Ca", "Ca", "Ca", "Ca", "Ca", "Ca", "Ca", "Ca", "Ca", "Ca", "Ca", "Ca", "Ca", "Ca", "Ca", "Ca", "Ca", "Ca"], "positions_angstrom": [[-2.907, -15.104, 5.5], [-4.36, -12.587, 5.5], [-5.814, -10.07, 5.5], [-1.454, -12.587, 5.5], [-2.907, -10.07, 5.5], [-4.36, -7.552, 5.5], [-0.0, -10.07, 5.5], [-1.454, -7.552, 5.5], [-2.907, -5.035, 5.5], [1.453, -7.552, 5.5], [-0.0, -5.035, 5.5], [-1.454, -2.518, 5.5], [-0.0, -0.0, 5.5], [-2.907, -13.426, 6.859], [-4.36, -10.908, 6.859], [-5.814, -8.391, 6.859], [-1.454, -10.908, 6.859], [-2.907, -8.391, 6.859], [-4.36, -5.874, 6.859], [-0.0, -8.391, 6.859], [-1.454, -5.874, 6.859], [-2.907, -3.357, 6.859], [1.453, -5.874, 6.859], [-0.0, -3.357, 6.859], [1.453, -10.908, 6.859], [-4.36, -15.943, 6.859], [-2.907, -15.104, 8.296], [-4.36, -12.586, 8.296], [-5.813, -10.069, 8.296], [-1.453, -12.586, 8.296], [-2.907, -10.069, 8.296], [-4.36, -7.552, 8.296], [0.0, -10.069, 8.296], [-1.453, -7.552, 8.296], [-2.907, -5.034, 8.296], [1.453, -7.552, 8.296], [0.0, -5.034, 8.296], [-1.453, -2.517, 8.296], [0.0, 0.0, 8.296], [-2.905, -13.426, 9.671], [-4.37, -10.907, 9.671], [-5.82, -8.391, 9.691], [-1.454, -10.911, 9.656], [-2.916, -8.394, 9.639], [-4.366, -5.871, 9.655], [0.006, -8.4, 9.638], [-1.451, -5.869, 9.632], [-2.902, -3.347, 9.664], [1.459, -5.872, 9.648], [0.005, -3.346, 9.677], [1.46, -10.912, 9.682], [-4.356, -15.95, 9.673], [-2.922, -15.08, 11.184], [-4.341, -12.581, 11.162], [-5.804, -10.07, 11.235], [-1.459, -12.603, 11.171], [-2.91, -10.088, 11.158], [-4.379, -7.544, 11.182], [0.005, -10.096, 11.17], [-1.456, -7.559, 11.114], [-2.917, -5.023, 11.143], [1.466, -7.548, 11.159], [0.016, -5.017, 11.156], [-1.462, -2.515, 11.229], [2.916, -10.062, 11.252], [-2.891, -13.405, 12.437], [-4.339, -10.952, 12.411], [-5.777, -8.364, 12.494], [-1.477, -10.901, 12.299], [-2.884, -8.38, 12.224], [-4.333, -5.829, 12.279], [-0.031, -8.382, 12.212], [-1.452, -5.908, 12.194], [-2.925, -3.383, 12.392], [1.444, -5.881, 12.268], [0.007, -3.392, 12.415], [1.426, -10.908, 12.443], [-4.378, -15.896, 12.414], [-4.36, -19.381, 14.115], [-2.731, -16.229, 14.131], [-8.358, -19.806, 14.193], [-6.172, -16.536, 14.081], [-1.807, -22.822, 14.193], [-8.243, -26.872, 14.085], [-5.89, -22.286, 14.064], [-6.169, -20.766, 17.62], [-4.478, -17.23, 17.595], [-2.828, -13.652, 17.572], [-8.464, -17.581, 17.539], [-3.87, -24.051, 17.521], [-2.239, -20.476, 17.578], [-7.809, -24.402, 17.522], [-8.014, -22.134, 20.757], [-6.353, -18.538, 20.757], [-4.692, -14.942, 20.757], [-3.031, -11.346, 20.757], [-5.73, -25.37, 20.757], [-4.069, -21.774, 20.757], [-2.408, -18.178, 20.757], [-4.277, -19.497, 23.961], [-2.616, -15.901, 23.961], [-8.222, -19.856, 23.961], [-6.561, -16.26, 23.961], [-1.993, -22.733, 23.961], [-7.599, -26.689, 23.961], [-5.938, -23.093, 23.961]]}, "work_of_adhesion_is_capped": "The calculated work to part is larger than the metal's own work of cohesion, so the work of adhesion is the latter. The work to part is the interface's, and a margin of under about 0.1 J/m² doesn't settle which would break first.", "notes_on_the_results": {"warnings": ["The ceramic's highest atom, from which the height is taken, is one C that stands 0.22 Å higher than the top of the bare face. It needn't have risen alone."]}, "run_times": ["search of a film's placings with PET-MAD (106 atoms): 80 s on 16 vCPUs (AMD EPYC).", "r²SCAN+rVV10 relaxation of a slab, 5 runs (28 to 106 atoms): 33 to 459 s each on 16 vCPUs (AMD EPYC, Intel Xeon)."]}